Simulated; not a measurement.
{"formula": "Sc4SbS3", "space_group": "P6_3/mmc", "property": "surface energy and work function", "of": {"face": "(1 0 -1 0)", "termination": "Sc2SbS2, with Sc4S2 at 1.09 Å beneath it as cut"}, "method": {"name": "r²SCAN on a slab", "program": "dft", "known_error": "In our r²SCAN tests, work functions were 0.2 eV too low on average and up to 0.7 (37 faces of 16 crystals), and five elements' mean surface energies within 21% of measurement; compounds' are untested."}, "notes": ["The surface stress is rough: in our test on one face of a metal, it went from 0.8 to 1.9 N/m with the mesh and the thickness.", "The cut breaks 16.9 Sc–S (2.61 to 2.64 Å), 4.2 Sc–Sb (2.89 Å) and 4.2 Sc–Sc (3.62 Å) bonds per nm², for the two new faces together.", "The slab is bare and stoichiometric. A learned potential (PET-OMat) chose its cut and starting positions, from which r²SCAN relaxed it. A reconstruction may have been missed, and no other thickness was tried.", "The values leave out spin–orbit coupling."], "structure": {"cell": {"a": 3.768, "c": 25.195}, "sites": [["Sc", "4e", 0, 0, 0.1745], ["Sc", "4f", "1/3", "2/3", 0.0597], ["Sb", "2c", "1/3", "2/3", 0.25], ["S", "2a", 0, 0, 0], ["S", "4f", "1/3", "2/3", 0.6173]], "relaxed_in": "r²SCAN", "starting_structure": "a calculated one from the Alexandria database", "slab": {"atoms": 64, "thickness_A": 13.1, "surface_cell": {"a": 3.77, "b": 25.2, "gamma": 90.0}}}, "values": {"surface_energy_J_per_m2": 1.1, "work_function_eV": 3.83, "tensile_surface_stress_averaged_over_directions_N_per_m": 0.9, "outer_atoms_move_out_from_slab_middle_A": {"Sc": -0.41, "Sb": 0.33, "S": -0.01}}, "ground_state": {"method": "r²SCAN", "program": "dft", "energy_above_hull_meV_per_atom": 38, "magnetic_order": "none"}, "run_times": {"this_property": ["The learned potential PET-OMat, first guess at the structure, which DFT may not use (16 atoms): 10 s on 4 vCPUs (AMD EPYC).", "The learned potential PET-OMat, screening and relaxations of candidate slabs, 4 runs: from 44 s (at most 112 atoms, 1 face) to 2.3 min (at most 112 atoms, 13 faces) on 16 vCPUs, summing to 5.9 min.", "r²SCAN relaxation in a fixed cell, 2 runs (64 atoms, 20 k-points, cell with vacuum): 91 s (5 steps) and 4.8 min (7 steps) on 16 vCPUs (AMD EPYC).", "r²SCAN single point, 2 runs (64 atoms, 45 k-points, cell with vacuum): 5 to 9 s each on one H100 GPU.", "r²SCAN single point, 2 runs (16 atoms, 945 k-points): 2.4 to 3.3 min each on 4 vCPUs.", "r²SCAN relaxation in a fixed cell, 2 runs (64 atoms, 20 k-points, cell with vacuum): 97 s (6 steps) and 4.7 min (7 steps) on 16 vCPUs (AMD EPYC).", "r²SCAN single point, 3 runs: from 50 s (16 atoms, 900 k-points) to 4.1 min (64 atoms, 45 k-points, cell with vacuum) on 16 vCPUs (AMD EPYC), summing to 7.1 min.", "Together these used 7.2 vCPU-hours and 15 s of an H100.", "These runs were for 4 cuts of its faces together."]}}